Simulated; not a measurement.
{"formula": "SnP2Se3S3", "space_group": "R3", "property": "Seebeck coefficient against doping and temperature", "of": {"carriers": "holes"}, "method": {"name": "Boltzmann equation at a constant relaxation time, on r²SCAN's bands with spin–orbit coupling and without rVV10", "program": "The DFT code and BoltzTraP2 26.3.1", "known_error": "In our only tests with gaps over 1 eV in r²SCAN, on three oxides and TiCoSb, whose gaps reach 2.2 eV, it fell short of all 14 measured coefficients, typically by a third."}, "notes": ["BoltzTraP2 interpolated the bands from 243 k-points that symmetry leaves distinct, and misses further points near the edges by about 1 meV.", "Each mass is that of one parabolic band with as many holes and the same conductivity or Seebeck coefficient. Those are of the holes alone, and count the undoped crystal's own among them.", "While one sign of carrier conducts, the coefficient depends on how the relaxation time changes with energy, and not on its length. The second set of values has scattering in proportion to the density of states, which in doped crystals missed measurements by more, nearly always falling short, and sometimes had the wrong sign.", "The highest power factor is sought among the dopings of 10¹⁷ to 10²¹ per cm³ that give the coefficient the carriers' own sign, and leave the Fermi level within 0.5 eV of the gap.", "Doping only moves the Fermi level in the static crystal's bands, which is crude at 10²¹ per cm³. Phonon drag and polarons are left out, and whether the crystal can be so doped or so heated isn't calculated."], "caution": "Some of these results are doubtful; see the notes after them.", "values": {"net_doping_per_cm3": [1e+18, 1e+19, 1e+20, 1e+21], "seebeck_coefficient_microvolt_per_K": {"300 K": [624, 426, 230, 63], "600 K": [694, 496, 298, 110], "900 K": [482, 530, 336, 142]}, "seebeck_coefficient_with_scattering_by_density_of_states_microvolt_per_K": {"300 K": [588, 390, 195, 22], "600 K": [652, 455, 257, 67], "900 K": [-183, 472, 304, 116]}, "seebeck_coefficient_by_axis_microvolt_per_K": {"a": {"300 K": [624, 426, 230, 62], "600 K": [693, 495, 298, 109], "900 K": [501, 530, 335, 141]}, "c": {"300 K": [655, 457, 263, 120], "600 K": [757, 560, 363, 175], "900 K": [-121, 564, 392, 193]}}, "conductivity_over_relaxation_time_1e18_per_ohm_m_s": {"300 K": [0.032, 0.32, 3.1, 24], "600 K": [0.024, 0.24, 2.4, 19], "900 K": [0.024, 0.18, 1.8, 14]}, "conductivity_over_relaxation_time_by_axis_1e18_per_ohm_m_s": {"a": {"300 K": [0.047, 0.47, 4.6, 36], "600 K": [0.036, 0.36, 3.5, 28], "900 K": [0.035, 0.27, 2.6, 21]}, "c": {"300 K": [0.00074, 0.0075, 0.076, 0.88], "600 K": [0.00086, 0.0086, 0.087, 0.93], "900 K": [0.0022, 0.0086, 0.084, 0.84]}}, "undoped_seebeck_coefficient_microvolt_per_K": {"600 K": -251, "900 K": -118}, "undoped_seebeck_coefficient_with_scattering_by_density_of_states_microvolt_per_K": {"600 K": -811, "900 K": -509}, "undoped_seebeck_coefficient_by_axis_microvolt_per_K": {"a": {"600 K": -194, "900 K": -82}, "c": {"600 K": -874, "900 K": -585}}, "undoped_conductivity_over_relaxation_time_1e18_per_ohm_m_s": {"600 K": 0.00037, "900 K": 0.018}, "undoped_conductivity_over_relaxation_time_by_axis_1e18_per_ohm_m_s": {"a": {"600 K": 0.00051, "900 K": 0.025}, "c": {"600 K": 9.2e-05, "900 K": 0.0039}}, "undoped_carriers_of_each_sign_per_cm3": {"600 K": 5200000000000000.0, "900 K": 3.9e+17}, "fermi_level_below_the_valence_band_top_eV": {"300 K": [-0.13, -0.07, 0.0, 0.11], "600 K": [-0.31, -0.19, -0.07, 0.08], "900 K": [-0.51, -0.34, -0.16, 0.04]}, "conductivity_mass_in_electron_masses": {"300 K": [0.89, 0.89, 0.91, 1.2], "600 K": [1.2, 1.2, 1.2, 1.5], "900 K": [1.6, 1.6, 1.6, 2.0]}, "seebeck_mass_in_electron_masses": {"300 K": [2.8, 2.7, 2.7, 2.1], "600 K": [2.4, 2.4, 2.3, 2.0], "900 K": [2.1, 2.1, 2.1, 1.9]}, "highest_power_factor_over_relaxation_time_1e10_W_per_m_K2_s": {"300 K": 18, "600 K": 29, "900 K": 32}, "doping_at_that_power_factor_per_cm3": {"300 K": 2e+20, "600 K": 4e+20, "900 K": 5e+20}, "seebeck_coefficient_at_that_power_factor_microvolt_per_K": {"300 K": 165, "600 K": 182, "900 K": 193}, "gap_of_these_bands_eV": 1.04}, "structure": {"cell": {"a": 6.201, "c": 19.851}, "sites": [["Sn", "3a", 0, 0, 0], ["P", "3a", 0, 0, 0.2784], ["P", "3a", 0, 0, 0.3908], ["Se", "9b", 0.002, 0.3275, 0.7542], ["S", "9b", 0.0284, 0.6873, 0.917]], "relaxed_in": "r²SCAN+rVV10", "starting_structure": "a calculated one, made by putting other elements into a structure from the Materials Project or the Crystallography Open Database and relaxing it with the learned potential PET-OMat"}, "ground_state": {"method": "r²SCAN+rVV10", "program": "dft", "energy_above_hull_meV_per_atom": 8, "magnetic_order": "none"}, "notes_on_the_results": {"notes": ["The undoped crystal's own electrons and holes change the coefficient by 10 μV/K or more up to 10¹⁸ per cm³ at 900 K, and the second set's often at heavier doping and lower temperature too. Those values hang on the gap, and on giving electrons and holes the same relaxation time. r²SCAN usually makes a gap too narrow. HSE06 gives these bands a gap of 1.51 eV.", "The bands have a gap of 1.04 eV, against a gap of 1.04 eV without spin–orbit coupling.", "Within 0.3 eV of their top, the valence bands have maxima at a point near k = (0.32, 0.33, 0.4) (2 valleys, in one spin–orbit branch), at a point near k = (0.68, −0.33, 0.31) (2 valleys, in one spin–orbit branch, 0.01 eV lower), at the zone-boundary point k = (0, 0, 1.5) (one valley, 0.04 eV lower), at a point near k = (0, 0, 0.83) (2 valleys, in one spin–orbit branch, 0.25 eV lower) and further off at other points. Here k is in the reciprocal axes of the conventional cell. Valleys with a barrier of under 15 meV between them count as one. Where the coupling parts the spins, a valley that is named for a point may lie beside it.", "The undoped values hang on the gap, and the coefficient above all on the assumption that electrons and holes have the same relaxation time. At 600 K they hold only for a perfect crystal, since a real one's defects can outnumber so few carriers. At 600 K the coefficient can be tens of μV/K off, since the sums count no state over 18 kT from the Fermi level. At 300 K the gap is too wide for the sums to give them.", "The values without an axis are for grains of all orientations side by side. It can conduct under 5% as well along c as it does at best, so the coefficient there is of little use, and a few carriers of the other sign can set it.", "The remaining notes are on the crystal's structure and ground state.", "At its size, the gap in r²SCAN+rVV10 is typically 20 to 40% too narrow, by our tests, and can be under half the real one."]}, "run_times": {"this_property": ["r²SCAN single point, 2 runs (9 atoms): 9 s (50 k-points) and 16 s (196 k-points) on 4 vCPUs (AMD EPYC).", "r²SCAN single point with band energies, 3 runs (9 atoms, 50 k-points): from 10 s (bands at 15 k-points) to 20 s (bands at 64 k-points) on 4 vCPUs (AMD EPYC), summing to 42 s.", "r²SCAN+SOC single point with band energies, 3 runs (9 atoms, 50 k-points): from 15 s (bands at 35 k-points) to 35 s (bands at 128 k-points) on 16 vCPUs (AMD EPYC), summing to 79 s.", "BoltzTraP2, band interpolation and Boltzmann transport (9 atoms, 10 bands, 243 irreducible k-points): 7 s on 4 vCPUs (AMD EPYC).", "BoltzTraP2, band interpolation and search for valleys (9 atoms, 10 bands, 243 irreducible k-points): 4 s on 4 vCPUs (AMD EPYC).", "Together these used 26 vCPU-minutes."]}}